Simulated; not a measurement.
{"formula": "La3Ru2B2N3", "space_group": "I4/mmm", "property": "electric field gradients and quadrupole couplings", "method": {"name": "r²SCAN", "program": "dft", "known_error": "In our tests on 74 crystals, 83 quadrupole couplings of various elements lay typically 10% from the measured ones, and within 25% four times in five, though small ones can be far off."}, "notes": ["The gradients are for atoms at rest. Vzz is the tensor's principal value of largest size. A coupling is the size of eQVzz/h, for the isotope's tabulated quadrupole moment Q (Stone, IAEA, INDC(NDS)-0833, 2021). A site's number counts its element's sites in the structure's order."], "values": {"sites": {"La1": {"Vzz_1e21_V_per_m2": -1.5, "asymmetry": 0.0, "isotope": "139La", "quadrupole_coupling_size_MHz": 7.45, "highest_NQR_line_MHz": 1.6}, "La2": {"Vzz_1e21_V_per_m2": -3.18, "asymmetry": 0.0, "isotope": "139La", "quadrupole_coupling_size_MHz": 15.8, "highest_NQR_line_MHz": 3.39}, "Ru": {"Vzz_1e21_V_per_m2": 8.99, "asymmetry": 0.0, "isotope": "101Ru", "quadrupole_coupling_size_MHz": 100.0, "highest_NQR_line_MHz": 30.0}, "B": {"Vzz_1e21_V_per_m2": -1.41, "asymmetry": 0.0, "Vzz_axis": "along c (towards a neighbouring N)", "isotope": "11B", "quadrupole_coupling_size_MHz": 1.38, "highest_NQR_line_MHz": 0.692}, "N1": {"Vzz_1e21_V_per_m2": 0.55, "asymmetry": 0.0, "isotope": "14N", "quadrupole_coupling_size_MHz": 0.273, "highest_NQR_line_MHz": 0.204}, "N2": {"Vzz_1e21_V_per_m2": -0.69, "asymmetry": 0.0, "isotope": "14N", "quadrupole_coupling_size_MHz": 0.343, "highest_NQR_line_MHz": 0.258}}}, "structure": {"cell": {"a": 3.77, "c": 20.99}, "sites": [["La", "2a", 0, 0, 0], ["La", "4e", 0, 0, 0.3744], ["Ru", "4d", 0, 0.5, 0.25], ["B", "4e", 0, 0, 0.1904], ["N", "2b", 0, 0, 0.5], ["N", "4e", 0, 0, 0.1204]], "relaxed_in": "r²SCAN", "starting_structure": "a calculated one, made by putting other elements into a structure from the Materials Project or the Crystallography Open Database and relaxing it with the learned potential PET-OMat"}, "ground_state": {"method": "r²SCAN", "program": "dft", "energy_above_hull_meV_per_atom": 12, "magnetic_order": "none"}, "notes_on_the_results": {"notes": ["By Löwdin's projections, B's p orbital along the axis of Vzz holds 0.84 electrons, and the two across it 0.78 each on average. These counts move charge from anions to cations, so they compare only between sites with like neighbours, and to about 0.03 electron. In our tests an imbalance of under 0.2 electron followed the gradient poorly.", "At La1, La2, Ru, N1 and N2, a coarser mesh of k-points may change the gradient by up to a quarter, or by 0.04 × 10²¹ V/m² where it is small."]}, "run_times": {"this_property": ["r²SCAN single point with electric field gradients, 2 runs (10 atoms): 10 s (1,323 k-points) and 14 s (3,125 k-points) on 16 vCPUs (AMD EPYC).", "r²SCAN single point (10 atoms, 675 k-points): 15 s on 4 vCPUs (AMD EPYC).", "Together these used 7.4 vCPU-minutes."]}}